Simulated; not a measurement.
{"material": "amorphous Hf₆₁Sc₃₉ oxide", "family": "amorphous high-κ oxides", "design": {"base": "Hf", "second": "Sc", "second_percent": 39, "third": null, "third_percent": 0, "fourth": null, "fourth_percent": 0, "nitrogen": 0}, "nominal_atomic_percent": {"Hf": 21.75, "O": 64.35, "Sc": 13.9}, "method": "One cell of this glass, which learned potentials quenched from the melt and DFT then relaxed. One cell's values scatter about the glass's. Springs kept the hot anions from pairing. So fast a quench leaves more disorder than a real glass has, and the composition may really crystallise or unmix. VASP then calculated the cells in r²SCAN+rVV10 at one k-point, without spin. A cell counts as relaxed if no force is over 0.15 eV/Å. A learned potential proposes how the ions follow a strain or a field, and directions in which it slides are pinned. That can leave one cell's modulus a fifth too high. The moduli are Voigt's averages, an upper bound. Neighbours are counted within 1.32 times the cation's usual distance to its three nearest anions, and their means are over the cations. The mean bond length averages each kind of bond's median. The formation energy is from the elements' crystals and molecules, whose runs had their own cutoff and k-meshes, with no correction. The electrons' responses are plain r²SCAN's. The spectrum is of independent electrons on a finer mesh, with the empty bands raised by HSE06's shift. Tauc's line is fitted where α is 30,000 to 200,000 per cm, and no gap is given where it ends well below the cells' lowest transitions. The index is at 633 nm, from ε∞ in a finite field, with that spectrum's dispersion.", "check_against_measurements": {"summary": "Against measurements on dense films and bulk glasses of oxides and oxynitrides, this method's mean error, and its root-mean-square error in a change, were: density 1% low and 5% (45 cases); Young's modulus 18% low and 21% (29 cases); index 1% high and 3% (34 cases); dielectric constant κ 3% low and 37% (76 cases); Tauc gap 13% low and 23% (31 cases, and 1 with no value). Over amorphous materials of all sorts, they were 1% high and 2% for 50 bond lengths, and 1% high and 13% for 53 coordination numbers. No formation energy or thermal conductivity was compared.", "properties": {"density": {"bar": "met", "least_change_taken_as_resolved": "12%"}, "Young's modulus": {"bar": "missed, with an error in a change of 21% (23% among films), against a bar of 11% and 64% for predicting no change", "least_change_taken_as_resolved": "26%"}, "refractive index": {"bar": "missed, with an error in a change of 4.1% among films, against a bar of 3.5% and 19% for predicting no change", "least_change_taken_as_resolved": "7%"}, "dielectric constant κ": {"bar": "missed, with an error in a change of 37% (45% among films), against a bar of 15% and 90% for predicting no change", "least_change_taken_as_resolved": "57%"}, "Tauc gap": {"bar": "missed, with an error in a change of 23%, against a bar of 9% and 39% for predicting no change", "least_change_taken_as_resolved": "26%"}, "mean bond length": {"bar": "missed, with an error in a change of 2.7% among films, against a bar of 2% and 22% for predicting no change", "least_change_taken_as_resolved": "4%"}, "mean coordination number": {"bar": "missed, with an error in a change of 13% (15% among films), against a bar of 10% and 69% for predicting no change", "least_change_taken_as_resolved": "17%"}}}, "atoms_in_the_cell": {"Hf": 22, "O": 65, "Sc": 14}, "density_g_per_cm3": 7.448, "mean_coordination": 6.167, "mean_bond_length_angstrom": 2.096, "formation_energy_ev_per_atom": -3.756, "static_dielectric_constant": 19.073, "refractive_index": 2.086, "tauc_gap_ev": 5.572, "electronic_dielectric_constant": 4.22, "hse06_gap_between_levels_at_gamma_ev": 5.474, "failures": ["It gave no elastic constants. They came out unstable, which this method's noise can cause."], "structure_from_the_learned_potential": {"cubic_cell_side_angstrom": 10.779, "positions_angstrom": {"Hf": [[7.668, 8.391, 7.063], [1.148, 3.944, 5.729], [0.496, 6.277, 3.724], [0.996, 0.197, 0.103], [2.2, 5.962, 0.847], [6.97, 5.738, 4.901], [2.473, 9.056, 3.067], [5.157, 0.498, 7.62], [7.984, 2.944, 7.228], [5.997, 5.617, 0.869], [3.638, 2.835, 1.477], [5.626, 5.883, 7.892], [9.915, 8.688, 2.079], [6.127, 2.803, 9.953], [0.401, 3.307, 2.031], [0.26, 8.401, 6.183], [6.931, 8.918, 10.139], [8.004, 0.3, 1.611], [9.429, 2.155, 10.008], [3.136, 8.777, 8.75], [9.546, 5.525, 0.242], [3.986, 5.197, 3.658]], "O": [[3.998, 2.359, 10.297], [8.883, 10.129, 3.196], [5.126, 1.3, 5.694], [1.582, 7.732, 7.663], [10.045, 5.777, 9.11], [0.708, 1.72, 9.497], [5.122, 4.936, 5.387], [9.077, 9.645, 6.035], [3.074, 10.544, 4.373], [5.668, 3.519, 1.117], [0.148, 9.73, 9.485], [2.725, 10.358, 10.03], [7.888, 4.983, 1.225], [0.173, 6.22, 5.812], [1.836, 7.155, 2.446], [4.558, 3.244, 3.363], [8.372, 6.939, 5.718], [9.392, 2.429, 2.608], [2.766, 2.832, 5.418], [0.458, 1.976, 5.335], [6.426, 9.965, 6.538], [4.121, 1.0, 1.922], [1.658, 1.899, 1.312], [0.053, 4.222, 3.912], [9.554, 7.058, 3.091], [7.632, 2.019, 0.463], [0.792, 8.421, 4.272], [3.831, 9.139, 1.59], [1.453, 4.138, 7.681], [6.018, 2.548, 7.738], [6.996, 7.316, 8.726], [6.265, 10.148, 1.043], [0.912, 9.72, 1.78], [8.497, 9.244, 0.769], [5.875, 0.82, 9.524], [6.918, 1.305, 3.117], [4.052, 4.524, 7.827], [0.837, 10.244, 6.741], [2.364, 4.22, 2.305], [10.286, 3.623, 0.223], [8.113, 1.653, 5.659], [3.343, 1.57, 7.631], [5.919, 9.745, 3.949], [3.764, 9.752, 7.078], [5.929, 7.345, 6.241], [2.37, 4.571, 10.173], [10.172, 7.418, 0.415], [9.797, 0.684, 0.546], [5.016, 9.267, 9.482], [6.362, 7.526, 0.749], [7.803, 4.09, 4.164], [8.03, 3.48, 9.239], [0.3, 5.359, 1.612], [2.074, 7.283, 10.087], [4.09, 5.853, 1.546], [3.978, 7.858, 3.951], [7.312, 4.942, 6.966], [2.321, 5.429, 4.723], [8.077, 9.706, 8.693], [5.845, 4.992, 9.749], [9.674, 3.869, 6.43], [5.988, 6.189, 3.163], [4.071, 7.043, 8.345], [9.703, 7.899, 7.687], [9.129, 1.491, 8.138]], "Sc": [[2.48, 5.725, 8.435], [4.802, 8.908, 5.481], [5.449, 8.405, 2.427], [4.467, 3.186, 6.331], [0.116, 7.744, 9.343], [7.392, 3.202, 2.388], [9.848, 10.468, 7.892], [2.129, 0.853, 5.895], [4.937, 1.001, 3.746], [7.688, 10.667, 4.83], [9.43, 5.782, 7.108], [9.468, 2.725, 4.62], [4.502, 10.75, 0.193], [2.372, 2.783, 9.009]]}}, "structure_relaxed_by_dft": {"cubic_cell_side_angstrom": 10.765, "positions_angstrom": {"Hf": [[7.652, 8.379, 7.06], [1.139, 3.899, 5.722], [0.484, 6.241, 3.723], [0.998, 0.212, 0.107], [2.182, 5.971, 0.836], [6.959, 5.748, 4.887], [2.466, 9.016, 3.067], [5.151, 0.515, 7.592], [7.974, 2.941, 7.219], [5.994, 5.604, 0.864], [3.657, 2.875, 1.494], [5.61, 5.876, 7.872], [9.913, 8.686, 2.103], [6.118, 2.805, 9.928], [0.404, 3.296, 2.027], [0.219, 8.369, 6.159], [6.922, 8.92, 10.129], [8.009, 0.312, 1.61], [9.415, 2.166, 10.002], [3.124, 8.776, 8.747], [9.541, 5.522, 0.258], [3.955, 5.286, 3.651]], "O": [[4.009, 2.406, 10.289], [8.875, 10.123, 3.206], [5.131, 1.313, 5.67], [1.559, 7.713, 7.652], [10.047, 5.778, 9.117], [0.702, 1.728, 9.484], [5.102, 4.97, 5.375], [9.061, 9.625, 6.026], [3.101, 10.472, 4.384], [5.682, 3.519, 1.114], [0.151, 9.732, 9.473], [2.728, 10.372, 10.02], [7.887, 4.965, 1.229], [0.155, 6.21, 5.802], [1.889, 7.095, 2.497], [4.566, 3.309, 3.354], [8.375, 6.934, 5.716], [9.362, 2.419, 2.591], [2.76, 2.777, 5.402], [0.444, 1.937, 5.336], [6.398, 9.944, 6.531], [4.114, 1.021, 1.919], [1.665, 1.905, 1.307], [0.049, 4.19, 3.911], [9.528, 7.032, 3.081], [7.612, 2.0, 0.437], [0.752, 8.408, 4.231], [3.837, 9.121, 1.607], [1.451, 4.125, 7.667], [6.008, 2.545, 7.726], [6.979, 7.311, 8.715], [6.262, 10.136, 1.05], [0.938, 9.694, 1.77], [8.507, 9.24, 0.764], [5.842, 0.809, 9.506], [6.905, 1.297, 3.118], [4.043, 4.502, 7.819], [0.84, 10.199, 6.727], [2.352, 4.239, 2.299], [10.284, 3.629, 0.23], [8.09, 1.649, 5.653], [3.343, 1.572, 7.622], [5.898, 9.727, 3.951], [3.749, 9.76, 7.073], [5.938, 7.335, 6.218], [2.351, 4.594, 10.145], [10.21, 7.409, 0.444], [9.8, 0.694, 0.563], [4.987, 9.221, 9.51], [6.37, 7.515, 0.733], [7.793, 4.086, 4.169], [8.033, 3.498, 9.221], [0.303, 5.353, 1.628], [2.091, 7.308, 10.074], [4.083, 5.833, 1.512], [3.976, 7.78, 3.954], [7.299, 4.939, 6.946], [2.301, 5.394, 4.748], [8.07, 9.699, 8.673], [5.848, 4.99, 9.726], [9.669, 3.851, 6.417], [6.004, 6.211, 3.131], [4.054, 7.045, 8.28], [9.681, 7.885, 7.686], [9.105, 1.489, 8.131]], "Sc": [[2.461, 5.735, 8.398], [4.774, 8.878, 5.484], [5.471, 8.386, 2.419], [4.458, 3.194, 6.288], [0.112, 7.751, 9.341], [7.364, 3.208, 2.409], [9.842, 10.465, 7.872], [2.14, 0.811, 5.908], [4.93, 0.972, 3.731], [7.66, 10.651, 4.828], [9.412, 5.761, 7.118], [9.454, 2.696, 4.608], [4.493, 10.739, 0.207], [2.384, 2.794, 8.997]]}}, "run_times": ["melt and quench on the learned potential PET-MAD-S 1.6 (with VASP's single points, to correct its pressure), 6 runs (101 atoms): 5,157 to 11,955 s each on 4 vCPUs (AMD EPYC, Intel Xeon).", "r²SCAN+rVV10 relaxation in VASP, 6 runs (101 atoms): 387 to 2,012 s each on 16 vCPUs (AMD EPYC, Intel Xeon).", "r²SCAN response to a field in VASP, 4 runs (101 atoms): 1,565 to 1,963 s each on 16 vCPUs (AMD EPYC, Intel Xeon).", "r²SCAN+rVV10 force constants in VASP, 4 runs (101 atoms): 665 to 1,001 s each on 16 vCPUs (AMD EPYC, Intel Xeon).", "r²SCAN+rVV10 elastic constants in VASP, 5 runs (101 atoms): 1,140 to 2,588 s each on 16 vCPUs (AMD EPYC, Intel Xeon).", "HSE06 levels in VASP, 4 runs (101 atoms): 176 to 278 s each on 16 vCPUs (AMD EPYC).", "r²SCAN optical spectrum in VASP, 4 runs (101 atoms): 518 to 976 s each on 16 vCPUs (AMD EPYC).", "r²SCAN+rVV10 elastic constants in VASP, with no result: 953 s on 16 vCPUs (AMD EPYC)."]}